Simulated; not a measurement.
{"formula": "La3Au8Sn3", "space_group": "C2/m", "property": "electric field gradients and quadrupole couplings", "method": {"name": "r²SCAN", "program": "dft", "known_error": "These runs use's own PAW data, which differ from the ground state's."}, "notes": ["The gradients are for atoms at rest. Vzz is the tensor's principal value of largest size. A coupling is the size of eQVzz/h, for the isotope's tabulated quadrupole moment Q (Stone, IAEA, INDC(NDS)-0833, 2021). A site's number counts its element's sites in the structure's order.", "Spin–orbit coupling is left out, which can move the gradients at and beside Au and Sn. In our tests it moved some heavy elements' by next to nothing, and Bi's in Bi₂Se₃ by over half."], "caution": "Some of these results are doubtful; see the notes after them.", "structure": {"cell": {"a": 16.814, "b": 4.781, "c": 9.496, "beta": 122.72}, "sites": [["La", "2a", 0, 0, 0], ["La", "4i", 0.3005, 0, 0.2813], ["Au", "4i", 0.1345, 0, 0.8558], ["Au", "4i", 0.1426, 0, 0.4265], ["Au", "4i", 0.3497, 0, 0.984], ["Au", "4i", 0.4966, 0, 0.6771], ["Sn", "2c", 0, 0, 0.5], ["Sn", "4i", 0.3347, 0, 0.6904]], "relaxed_in": "r²SCAN", "starting_structure": "a calculated one from the Alexandria database"}, "values": {"sites": {"La1": {"Vzz_1e21_V_per_m2": -5.34, "asymmetry": 0.52, "isotope": "139La", "quadrupole_coupling_size_MHz": 26.6, "highest_NQR_line_MHz": 5.54}, "La2": {"Vzz_1e21_V_per_m2": -1.61, "asymmetry": 0.2, "isotope": "139La", "quadrupole_coupling_size_MHz": 8.0, "highest_NQR_line_MHz": 1.71}, "Au1": {"Vzz_1e21_V_per_m2": 27.4, "asymmetry": 0.37, "Vzz_axis": "at 73° to its shortest bond (to Au)", "isotope": "197Au", "quadrupole_coupling_size_MHz": 363, "highest_NQR_line_MHz": 185}, "Au2": {"Vzz_1e21_V_per_m2": 7.37, "asymmetry": 0.16, "Vzz_axis": "at 80° to its shortest bond (to Sn)", "isotope": "197Au", "quadrupole_coupling_size_MHz": 97.5, "highest_NQR_line_MHz": 49.0}, "Au3": {"Vzz_1e21_V_per_m2": 22.9, "asymmetry": 0.52, "Vzz_axis": "at 74° to its shortest bond (to Sn)", "isotope": "197Au", "quadrupole_coupling_size_MHz": 302, "highest_NQR_line_MHz": 158}, "Au4": {"Vzz_1e21_V_per_m2": -9.14, "asymmetry": 0.56, "Vzz_axis": "at 41° to its shortest bond (to Sn)", "isotope": "197Au", "quadrupole_coupling_size_MHz": 121, "highest_NQR_line_MHz": 63.5}, "Sn1": {"Vzz_1e21_V_per_m2": -11.5, "asymmetry": 0.14}, "Sn2": {"Vzz_1e21_V_per_m2": 8.31, "asymmetry": 0.21}}}, "ground_state": {"method": "r²SCAN", "program": "dft", "energy_above_hull_meV_per_atom": 11, "magnetic_order": "none"}, "notes_on_the_results": {"notes": ["By Löwdin's projections in the DFT code, Au1's d orbitals hold 9.67 electrons, and dxy + dx²−y² − (dxz + dyz)/2 − dz² is 0.00, with z along the axis of Vzz; Au3's d orbitals hold 9.66 electrons, and dxy + dx²−y² − (dxz + dyz)/2 − dz² is −0.03, with z along the axis of Vzz; Au4's d orbitals hold 9.69 electrons, and dxy + dx²−y² − (dxz + dyz)/2 − dz² is +0.01, with z along the axis of Vzz. These counts move charge from anions to cations, so they compare only between sites with like neighbours, and to about 0.03 electron. A positive imbalance makes Vzz more positive, but uneven p orbitals, which aren't counted, often outweigh it.", "The gradient at Au1, Au2, Au3 and Au4 is less sure than the known error says. Those of linear gold(I) were 11 to 38% too small, and those of square-planar gold(III) up to 1.9 mm/s off, most of all where the measured one is near zero.", "At La1, La2, Sn1 and Sn2, a coarser mesh of k-points may change the gradient by up to a quarter, or by 0.04 × 10²¹ V/m² where it is small."]}, "run_times": {"this_property": ["r²SCAN single point with electric field gradients (14 atoms, 675 k-points): 62 s on 16 vCPUs (Intel Xeon).", "r²SCAN single point with electric field gradients on a coarser k-mesh as a check (14 atoms, 288 k-points): 67 s on 4 vCPUs (Intel Xeon).", "r²SCAN single point (14 atoms, 288 k-points): 24 s on 16 vCPUs (AMD EPYC).", "Together these used 27 vCPU-minutes."]}}